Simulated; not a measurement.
{"formula": "SrTl3", "space_group": "Pm-3m", "property": "plasma frequency and Fermi velocity", "method": {"name": "r²SCAN", "program": "The DFT code and BoltzTraP2 26.3.1", "known_error": "In our tests on 28 metals, its plasma frequencies missed the measured ones by 13% in the median and were mostly too high, most of all in the magnets Fe and FeSn, at 1.7 and 2.6 times the measured."}, "notes": ["BoltzTraP2 interpolated the bands from 168 irreducible k-points. The sums over the Fermi surface are at 300 K, without spin–orbit coupling. The plasma frequency is Drude's, unscreened. All electrons are taken to have one mean free path λ, which isn't calculated. Correlations that make electrons heavier are left out."], "caution": "The crystal's structure or ground state is in some doubt; see the notes after the results.", "structure": {"cell": {"a": 4.947}, "sites": [["Sr", "1a", 0, 0, 0], ["Tl", "3c", 0, 0.5, 0.5]], "relaxed_in": "r²SCAN", "starting_structure": "a calculated one from the Materials Cloud three-dimensional crystals database, as copied in the data set Massive Atomic Diversity"}, "values": {"plasma_frequency_eV": 7.16, "rms_fermi_velocity_1e5_m_per_s": 10.4, "resistivity_times_mean_free_path_1e-16_ohm_m2": 10.2}, "ground_state": {"method": "r²SCAN", "program": "dft", "energy_above_hull_meV_per_atom": 30, "magnetic_order": "none"}, "notes_on_the_results": {"notes": ["On their own k-mesh, these sums have 0.55 states per eV and atom at the Fermi level.", "The remaining notes are on the crystal's structure and ground state.", "Another structure of this formula, one from the Materials Project in space group P6_3/mmc, lies 11 meV per atom below the crystal.", "Spin–orbit coupling takes the ground state's density of states at the Fermi level from 0.55 to 0.34 per eV per atom. So large a change may come from a sharp peak, and is then unreliable."]}, "run_times": {"this_property": ["r²SCAN single point with band energies, 5 runs (4 atoms, 500 k-points): from 7 s (bands at 40 k-points) to 18 s (bands at 320 k-points) on 4 vCPUs (AMD EPYC), summing to 65 s.", "BoltzTraP2, band interpolation and Boltzmann transport, 3 runs (4 atoms, 3 bands): from 9 s (40 irreducible k-points) to 11 s (84 irreducible k-points) on 4 vCPUs (AMD EPYC), summing to 29 s.", "Together these used 6.3 vCPU-minutes."]}}